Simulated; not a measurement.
{"formula": "Sr2Co2O5", "space_group": "P1", "property": "effective masses", "method": {"name": "r²SCAN+U without spin–orbit coupling or phonons, as the bare bands' conductivity masses, averaged over each edge's carriers at 300 K", "program": "The DFT code and BoltzTraP2 26.3.1"}, "notes": ["A carrier's mass is the harmonic mean over directions.", "The distance to the next band is the least at one k-point, among the states within 0.1 eV of the edge.", "A density-of-states mass is that of one band with both spins which would hold as many carriers.", "The moments are held in their order, which a real crystal may have lost at 300 K. Another order, even of nearly the same energy, can halve or double a heavy mass.", "These masses can depend strongly on the U, and with the same U two codes differed by a quarter in one of our tests. Real carriers in such a crystal may hop as small polarons, which are left out.", "Coordinates of k are in the reciprocal axes of the conventional cell.", "The remaining notes are on the crystal's structure and ground state.", "In our tests on oxides, the gap in r²SCAN with a U missed measured ones by 0.5 eV on average, and was about as often too wide as too narrow.", "r²SCAN+U can choose the wrong magnetic order, or give one to a crystal that really has none."], "caution": "Some of these results are doubtful; see the notes after them.", "structure": {"cell": {"a": 5.385, "b": 5.498, "c": 8.835, "alpha": 107.34, "beta": 107.31, "gamma": 91.47}, "sites": [["Sr", "1a", 0, 0, 0], ["Sr", "1a", 0.2212, 0.2404, 0.4423], ["Sr", "1a", 0.4985, 0.5211, -0.0005], ["Sr", "1a", 0.7234, 0.7201, 0.4436], ["Co", "1a", 0.1082, 0.6208, 0.2221], ["Co", "1a", 0.3961, 0.9349, 0.7247], ["Co", "1a", 0.6076, 0.1202, 0.2208], ["Co", "1a", 0.895, 0.3051, 0.7177], ["O", "1a", 0.2374, 0.7257, 0.5124], ["O", "1a", 0.2501, 0.2496, 0.7212], ["O", "1a", 0.3457, 0.3784, 0.2117], ["O", "1a", 0.369, 0.8794, 0.2308], ["O", "1a", 0.4618, 0.9567, 0.946], ["O", "1a", 0.7391, 0.2847, 0.4977], ["O", "1a", 0.7492, 0.9851, 0.7213], ["O", "1a", 0.8495, 0.3586, 0.2121], ["O", "1a", 0.8735, 0.8658, 0.2312], ["O", "1a", 0.9511, 0.5135, 0.9293]], "relaxed_in": "r²SCAN+U (U = 2.3 eV on Co)", "starting_structure": "a calculated one from the Materials Project"}, "values": {"electron_mass_mₑ": 1.5, "electron_masses_by_direction_mₑ": {"at 18° from [110]": 0.96, "at 17° from [1−10]": 1.1, "at 2° from the normal to the ab plane": 18}, "electron_density_of_states_mass_mₑ": 1.4, "effective_density_of_conduction_states_at_300_K_per_cm3": 4.3e+19, "conduction_bottom_at": "zone-boundary point k = (0.5, 0.5, −0.5)", "distance_to_the_next_conduction_band_of_its_spin_eV": 1.33, "distance_to_the_conduction_bottom_of_the_other_spin_eV": 0.55, "hole_mass_mₑ": 5.7, "hole_masses_by_direction_mₑ": {"at 5° from [110]": 4.0, "at 10° from [1−10]": 5.3, "at 9° from the normal to the ab plane": 11}, "hole_density_of_states_mass_mₑ": 2.8, "effective_density_of_valence_states_at_300_K_per_cm3": 1.2e+20, "valence_top_at": "zone-boundary point k = (0, 0.5, 0)", "distance_to_the_next_valence_band_of_its_spin_eV": 0.17, "distance_to_the_valence_top_of_the_other_spin_eV": 0.14}, "ground_state": {"method": "r²SCAN+U", "program": "dft", "energy_above_hull_meV_per_atom": 17, "magnetic_order": "ferrimagnetic", "kind_of_order_is_decided_in_this_method": false}, "notes_on_the_results": {"notes": ["HSE06 puts the valence top at zone-boundary point k = (0, 0.5, −0.5), so the holes' masses may differ from these.", "The gap of these bands, 0.37 eV, is well under HSE06's, 1.68, but HSE06 can overstate the gaps of such compounds, so either may be the nearer.", "The real crystal may be a metal, without these band edges.", "The remaining notes are on the crystal's structure and ground state.", "Another structure of this formula, one from the Materials Project in space group Pnma, lies 15 meV per atom below the crystal."], "on_the_method": {"known_error": "We have no test on magnets or on bands as narrow as its holes', whose masses depend strongly on the functional and the U, and whose real carriers often hop as small polarons."}}, "run_times": {"this_property": ["r²SCAN+U single point with band energies, 5 runs (18 atoms, 200 k-points, spin-polarised): from 68 s (bands at 141 k-points) to 3.1 min (bands at 320 k-points) on 16 vCPUs, summing to 10 min.", "BoltzTraP2, band interpolation and Boltzmann transport (18 atoms, 6 bands, 664 irreducible k-points): 11 s on 4 vCPUs (AMD EPYC).", "Together these used 2.7 vCPU-hours."]}}